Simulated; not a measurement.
{"formula": "KCrCl2F", "space_group": "P4/mmm", "property": "orbital make-up of the electronic states", "method": {"name": "r²SCAN+U (U = 1 eV on Cr), with Löwdin's projections of the states", "program": "our DFT code", "known_error": "In our tests on eleven compounds of Cr to Ni, VASP's U, which acts on other orbitals than our DFT code's, gave the d states 1 to 9 points more of the valence edge, in one made the lowest empty state another band's, and moved the d states' centre up by up to 0.4 eV and the anion's p down by up to 0.6 in the five where those were compared, while another choice of orbitals often changes a share by 10 to 60% of itself."}, "notes": ["Our DFT code projects the states on free atoms' orbitals, made orthogonal by Löwdin's method, and our own script averages over energy, so counts and shares are approximate.", "A shell's centre is the mean energy of the middle 80% of its filled states, over all its element's atoms, and its marks are the means around their 10% and 90% points. Its count includes its share of the bonds, so a formally empty shell has one too.", "What a shell has below the lowest energy that is counted, as in the 2s bands of N, O and F, is left out, so its count can be short.", "Energies are from the Fermi level, and states are counted down to −12 eV, or −17 for K 3p. A shell may have gaps between its marks, so its centre is a mean and needn't be a level. Weight in a distant band can pull a mark far out, and the centre too.", "The U lowers the filled states of the shell that it acts on and raises the empty ones, so these figures depend on its size.", "Densities of states are of both spins, and are converged to about 5%, except beside narrow peaks and in dips. Those at the Fermi level are averaged over about 0.1 eV, so beside a steep edge they take in its tail.", "The empty d shell of K isn't projected on, though those of Ca, Sr and Ba are. So the other atoms' figures take in part of that weight, and can read up to about a fifth higher than they would beside one of those three.", "The rest of the states lies in shells that aren't named, such as most elements' outer s, or in no orbital, as between the atoms. Most metals' empty p shells aren't projected on, so their neighbours' counts and shares take in part of that weight.", "The remaining notes are on the crystal's structure and ground state.", "r²SCAN+U can choose the wrong magnetic order, or give one to a crystal that really has none."], "caution": "The crystal's structure or ground state is in some doubt; see the notes after the results.", "values": {"filled_shells": {"K 3p": {"electrons_per_atom": 5.9, "centre_eV": -14.78, "lower_mark_eV": -14.9, "upper_mark_eV": -14.7}, "Cr 3d": {"electrons_per_atom": 4.4, "centre_eV": -2.93, "lower_mark_eV": -6.5, "upper_mark_eV": -1.5}, "Cl 3p": {"electrons_per_atom": 5.7, "centre_eV": -4.76, "lower_mark_eV": -6.1, "upper_mark_eV": -3.8}, "F 2p": {"electrons_per_atom": 5.7, "centre_eV": -6.96, "lower_mark_eV": -8.3, "upper_mark_eV": -5.0}}, "states_at_the_fermi_level_per_eV_per_atom": 0.043, "mean_states_per_eV_per_atom_in_ranges_from_the_fermi_level": {"−1.5 to 0 eV": 0.076, "−0.3 to 0 eV": 0.045, "0 to 0.3 eV": 0.054, "0 to 1.5 eV": 0.13}, "shares_at_the_fermi_level_percent": {"Cr 3d": 67, "Cl 3p": 19, "F 2p": 2, "the rest": 13}, "states_at_the_fermi_level_per_eV_per_atom_of_its_element": {"Cr 3d": 0.14, "Cl 3p": 0.021, "F 2p": 0.003}}, "structure": {"cell": {"a": 5.168, "c": 3.927}, "sites": [["K", "1a", 0, 0, 0], ["Cr", "1d", 0.5, 0.5, 0.5], ["Cl", "2e", 0, 0.5, 0.5], ["F", "1c", 0.5, 0.5, 0]], "relaxed_in": "r²SCAN+U (U = 1 eV on Cr)", "starting_structure": "a calculated one from the Alexandria database"}, "ground_state": {"method": "r²SCAN+U", "program": "our DFT code", "energy_above_hull_meV_per_atom": 6, "magnetic_order": "antiferromagnetic"}, "notes_on_the_results": {"notes": ["Within 1.5 eV of the Fermi level the density of states, per eV and atom and averaged over about 0.1 eV, is highest (0.32) at +1.10 eV. It stays above half of that from +0.88 to +1.33 eV. Within 1.5 eV of the Fermi level it is lowest (0.013) at the upper end of that range.", "The remaining notes are on the crystal's structure and ground state.", "The lowest calculated mixture of competing phases rests on the fitted energy of Cr, with which that metal's compounds are usually off by 0.1 eV for each of its atoms, and seldom by over 0.3. Alloys and other metal-rich compounds of Cr are left out in r²SCAN+U, and one of them might lower the mixture.", "The Cr ions lie on a symmetry axis and, by a rough count from the net moment, may have their d level partly filled, and no run started from a Jahn–Teller distortion that alternates from ion to ion. So r²SCAN+U could have missed a gap that needs such a distortion, or an order of the orbitals or charges.", "The electrons with a U may settle in several states, and this is the lowest that a search found in this cell.", "The crystal comes out as a metal with its U, which suits insulators: a U favours moments, and an order of charges or orbitals that would open a gap can be missed."]}, "run_times": {"this_property": ["Our DFT code, r²SCAN+U single point with density of states (10 atoms, 245 k-points, 1,521-point k-mesh for the density of states, spin-polarised): 20 s on 16 vCPUs (Intel Xeon)."]}}